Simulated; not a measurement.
{"formula": "CrN", "space_group": "Fm-3m", "property": "thermal expansion", "method": {"name": "the quasi-harmonic approximation to first order (Grüneisen's relation), by finite displacements in r²SCAN", "program": "The DFT code for the forces and stresses, with our own scripts for the phonons and their sums", "known_error": "In our test of r²SCAN on 31 insulators without moments, mostly simple and all bonded in three dimensions, the mean coefficient near 300 K was typically 9% from the measured one, and nine in ten were within 20%."}, "notes": ["The phonons are frozen waves at 8 special wavevectors, in supercells of up to 24 atoms, with the crystal pulled and pushed by up to 0.8%.", "The modes and the stiffness are kept as at 0 K, so above 300 K a real crystal's coefficient usually rises further than these do.", "The full quasi-harmonic approximation, which lets the crystal soften as it swells and here, as a simplification, takes each frequency as a straight line in the strain, tends to overshoot in insulators.", "The listed modes are at the volume of 0 K, and their Grüneisen parameters are for pressure from all sides. A single mode's is less sure than a group's, above all at a low frequency.", "Left out are defects, melting and other changes of phase, and any anharmonicity beyond the modes' shift with strain.", "The spins are held in their order of 0 K at every temperature, so the change of volume as that order is lost, as in Invar, is left out too, as is their heat capacity.", "A mean coefficient is over the directions, and at one temperature unless a range is named. The bulk moduli are Reuss's bound. Those at 0 and 300 K are the static lattice's at those temperatures' volumes, so they have only the softening that comes from swelling. The modes are grouped by frequency, and their Grüneisen parameters are weighted by heat capacity. Those, the thermal pressures and any compliances are at the volume of 0 K with zero-point motion, and the mean coefficient is the thermal pressure over three times the modulus there.", "Wavevectors q are in the reciprocal axes of the conventional cell.", "The remaining notes are on the crystal's structure and ground state.", "r²SCAN can choose the wrong magnetic order, or give one to a crystal that really has none."], "caution": "The crystal's structure or ground state is in some doubt; see the notes after the results.", "structure": {"cell": {"a": 4.142}, "sites": [["Cr", "4a", 0, 0, 0], ["N", "4b", 0.5, 0.5, 0.5]], "relaxed_in": "r²SCAN", "starting_structure": "a measured one from the Crystallography Open Database"}, "values": {"mean_linear_expansion_at_300_K_1e-6_per_K": 5.8, "mean_linear_expansion_by_temperature_1e-6_per_K": {"100 K": 1.3, "200 K": 4.1, "300 K": 5.8, "400 K": 6.7, "500 K": 7.2, "700 K": 7.7, "1000 K": 7.9, "1300 K": 8.0}, "mean_linear_expansion_from_300_to_1000_K_1e-6_per_K": 7.4, "fully_quasi_harmonic_expansion_at_300_K_1e-6_per_K": 5.9, "mean_gruneisen_parameter_at_300_K": 1.34, "mean_frequency_by_half_of_the_modes_cm-1": {"lower": 263, "upper": 550}, "gruneisen_parameter_by_half_of_the_modes": {"lower": 1.1, "upper": 1.7}, "part_of_mean_expansion_by_half_of_the_modes_1e-6_per_K": {"lower": 2.8, "upper": 3.0}, "thermal_pressure_at_300_K_MPa_per_K": 4.5, "zero_point_swelling_percent_of_volume": 0.76, "volume_at_300_K_Å3_per_atom": 8.97, "density_at_300_K_g_per_cm3": 6.11, "static_bulk_modulus_GPa": 266, "bulk_modulus_at_0_K_GPa": 259, "bulk_modulus_at_300_K_GPa": 257, "heat_capacity_at_constant_pressure_at_300_K_J_per_K_mol_atoms": 18.2, "specific_heat_at_300_K_J_per_g_K": 0.552, "calculated_wavevectors": [{"at": "q = (1/6, 1/6, 0)", "percent_of_zone": 7.4, "modes_as_cm-1_and_gruneisen_parameter": [[93, -0.2], [108, 2.2], [161, 1.4], [232, 1.01], [261, 1.09], [312, 0.94], [430, 2.59], [479, 2.04], [523, 1.63], [530, 1.88], [534, 1.77], [621, 1.06]]}, {"at": "q = (1/3, 1/6, 1/6)", "percent_of_zone": 14.8, "modes_as_cm-1_and_gruneisen_parameter": [[165, 1.1], [169, 1.5], [223, 0.88], [224, 1.06], [274, 1.41], [333, 1.23], [482, 1.83], [491, 2.0], [500, 1.79], [515, 1.94], [615, 1.23], [654, 1.12]]}, {"at": "q = (1/2, 1/6, 0)", "percent_of_zone": 14.8, "modes_as_cm-1_and_gruneisen_parameter": [[189, 0.14], [194, 1.21], [252, 1.46], [285, 0.63], [315, 1.43], [337, 1.03], [446, 2.5], [477, 1.98], [500, 2.04], [514, 1.76], [624, 1.39], [647, 1.2]]}, {"at": "q = (1/2, 1/3, 1/6)", "percent_of_zone": 29.6, "modes_as_cm-1_and_gruneisen_parameter": [[225, 1.08], [234, 1.44], [254, 1.57], [282, 1.2], [347, 1.08], [362, 0.9], [476, 1.97], [498, 1.85], [548, 1.62], [554, 1.6], [650, 1.27], [665, 1.2]]}, {"at": "q = (1/2, 1/2, 0)", "percent_of_zone": 3.7, "modes_as_cm-1_and_gruneisen_parameter": [[211, -0.28], [215, 1.9], [222, 2.11], [296, 0.63], [301, 0.98], [312, 1.04], [427, 2.41], [499, 2.3], [554, 1.64], [578, 1.62], [648, 1.25], [650, 1.18]]}, {"at": "q = (1/2, 1/2, 1/3)", "percent_of_zone": 7.4, "modes_as_cm-1_and_gruneisen_parameter": [[234, 1.81], [234, 1.73], [237, 1.39], [256, 1.46], [358, 0.86], [362, 0.78], [532, 1.64], [545, 1.69], [556, 1.65], [568, 1.64], [665, 1.16], [672, 1.2]]}, {"at": "q = (5/6, 1/6, 0)", "percent_of_zone": 7.4, "modes_as_cm-1_and_gruneisen_parameter": [[218, 0.28], [225, 0.53], [234, 0.54], [252, 0.63], [316, 1.11], [319, 1.18], [463, 2.23], [494, 2.2], [506, 1.9], [517, 1.81], [558, 1.5], [562, 1.57]]}, {"at": "q = (5/6, 1/3, 1/6)", "percent_of_zone": 14.8, "modes_as_cm-1_and_gruneisen_parameter": [[239, 0.75], [239, 0.85], [286, 0.86], [303, 1.24], [313, 0.72], [321, 1.04], [501, 1.82], [515, 1.88], [523, 1.64], [544, 1.73], [604, 1.38], [613, 1.4]]}]}, "measured": ["The measured bulk modulus is 257 GPa, at 300 K, by x-ray diffraction under pressure (Wang et al., Physical Review B, 2012).", "Measured: bulk modulus 257 GPa (powder, 300 K, synchrotron X-ray diffraction in a large-volume press).", "Measured: density 6.18 g/cm³ (X-ray).", "Measured: density 6.14 g/cm³ (fcc).", "Measured: heat capacity 47 J/(mol K) (294 K, approximate value).", "Measured: heat capacity 51.4 J/(mol K) (298 K).", "Measured: heat capacity 52.35 J/(mol K), or 26.18 J/(K·mol of atoms) (298.15 K).", "Measured on CrN (Fm-3m): linear thermal expansion coefficient 9.4 10⁻⁶/K (film, arc evaporation PVD coating).", "Measured on CrN (Fm-3m): linear thermal expansion coefficient 9.4 10⁻⁶/K (film, industrial PVD coating).", "Measured: volume 8.92 Å³/atom (diffraction)."], "ground_state": {"method": "r²SCAN", "program": "dft", "energy_above_hull_meV_per_atom": 0, "magnetic_order": "antiferromagnetic"}, "notes_on_the_results": {"notes": ["As a check, a set that samples the zone more coarsely (4 special wavevectors, in supercells of up to 16 atoms) gives a mean coefficient of 5.8 × 10⁻⁶/K and a mean Grüneisen parameter of 1.35. Both sets were chosen by the learned potential PET-OMat, which gives −3.0 × 10⁻⁶/K for the mean coefficient, on a structure that the potential relaxed and DFT didn't.", "In the coarser set of wavevectors, the Grüneisen parameters of the groups of modes differ by up to 0.03, and their mean frequencies by up to 1%.", "Modes with a negative Grüneisen parameter cancel under 1% of what the rest adds to the mean coefficient. In the coarser set that share is 0%.", "In DFT the crystal has no imaginary mode at the wavevectors that were calculated for these numbers, near the volume that zero-point motion gives it. It is stable throughout the zone in the learned potential PET-OMat, on a structure that the potential relaxed and DFT didn't.", "The modes are counted in a larger cell than the crystal's primitive one, so each listed wavevector also has those that are folded onto it.", "A separate calculation of its harmonic spectrum, by frozen waves, found no imaginary mode at its own wavevectors.", "The remaining notes are on the crystal's structure and ground state.", "In its magnetic order, a distortion strains the crystal by up to 1.7% and shifts atoms by up to 0.08 Å, which is averaged out in the structure that is given.", "Calculated moments can open a gap as narrow as this crystal's in one that is really a metal, as r²SCAN's do in TaSe₂, though a real gap may also be wider."]}, "run_times": {"this_property": ["The learned potential PET-OMat, relaxation, and quasi-harmonic phonons in supercells (4-atom unit cell): 39 s on 4 vCPUs (Intel Xeon).", "r²SCAN single point, 14 runs (8 atoms, 700 k-points, spin-polarised): 9 to 15 s each on 4 vCPUs (AMD EPYC), summing to 3.1 min.", "r²SCAN single point, 66 runs (spin-polarised): from 19 s (8 atoms, 700 k-points) to 1.8 min (24 atoms, 280 k-points) on 16 vCPUs, summing to 65 min.", "Together these used 18 vCPU-hours."]}}